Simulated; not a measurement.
{"formula": "GdZn3N3", "space_group": "P6_3/mmc", "property": "orbital make-up of the electronic states", "method": {"name": "r²SCAN, with Löwdin's projections of the states", "program": "our DFT code", "known_error": "In our tests on 61 crystals, our DFT code and VASP agreed within 0.05 eV on a centre and 1 point on a share nine times in ten, but another choice of orbitals often changes a share by 10 to 60% of itself, and typically moves a centre by 0.1 eV, or by 0.3 for an early metal's d and 0.7 for a metal's p."}, "notes": ["Our DFT code projects the states on free atoms' orbitals, made orthogonal by Löwdin's method, and our own script averages over energy, so counts and shares are approximate.", "A shell's centre is the mean energy of the middle 80% of its filled states, over all its element's atoms, and its marks are the means around their 10% and 90% points. Its count includes its share of the bonds, so a formally empty shell has one too.", "What a shell has below the lowest energy that is counted, as in the 2s bands of N, O and F, is left out, so its count can be short.", "In our tests against measurement (in arXiv:1505.05245 and arXiv:2007.11150), r²SCAN put the d states of Zn and Cd 1.6 to 3.2 eV too high.", "r²SCAN puts Gd's filled 4f states about 3 eV too high, and its empty ones too low.", "Energies are from the valence-band top, and states are counted down to −12 eV, or −17 for Zn 3d. A shell may have gaps between its marks, so its centre is a mean and needn't be a level. Weight in a distant band can pull a mark far out, and the centre too.", "The shares of the highest filled and the lowest empty state are means over any states that are degenerate with them. Those within 0.3 eV can differ, since a flatter band nearby can outweigh that state.", "The d shell of Gd is wide enough to take in part of the neighbours' states, so its weight in the filled states can be too high.", "These states are calculated without spin–orbit coupling, which would split Gd 4f.", "The remaining notes are on the crystal's structure and ground state.", "r²SCAN can choose the wrong magnetic order, or give one to a crystal that really has none."], "caution": "Some of these results are doubtful; see the notes after them.", "values": {"filled_shells": {"Gd 5d": {"electrons_per_atom": 1.6, "centre_eV": -3.49, "lower_mark_eV": -6.1, "upper_mark_eV": -1.8}, "Gd 4f": {"electrons_per_atom": 7.1, "centre_eV": -3.96, "lower_mark_eV": -4.2, "upper_mark_eV": -3.6}, "Zn 3d": {"electrons_per_atom": 10.0, "centre_eV": -6.55, "lower_mark_eV": -7.3, "upper_mark_eV": -5.1}, "N 2p": {"electrons_per_atom": 4.6, "centre_eV": -3.09, "lower_mark_eV": -6.7, "upper_mark_eV": -1.1}}, "shares_within_0.3_eV_of_the_valence_band_top_percent": {"N 2p": 78, "Zn 3d": 17, "Gd 4f": 1, "Gd 5d": 1, "the rest": 4}, "shares_within_0.3_eV_of_the_conduction_band_bottom_percent": {"N 2p": 11, "Gd 5d": 3, "Zn 3d": 2, "Gd 4f": 1, "the rest": 84}, "shares_of_the_highest_filled_state_percent": {"N 2p": 79, "Zn 3d": 17, "Gd 4f": 1, "the rest": 3}, "shares_of_the_lowest_empty_state_percent": {"Gd 5d": 3, "N 2p": 2, "Zn 3d": 1, "the rest": 94}}, "structure": {"cell": {"a": 3.421, "c": 17.287}, "sites": [["Gd", "2a", 0, 0, 0], ["Zn", "2c", "1/3", "2/3", 0.25], ["Zn", "4f", "1/3", "2/3", 0.6336], ["N", "2d", "1/3", "2/3", 0.75], ["N", "4f", "1/3", "2/3", 0.082]], "relaxed_in": "r²SCAN", "starting_structure": "a calculated one, made by putting other elements into a structure from the Materials Project or the Crystallography Open Database and relaxing it with the learned potential PET-OMat"}, "ground_state": {"method": "r²SCAN", "program": "our DFT code", "energy_above_hull_meV_per_atom": 0, "magnetic_order": "antiferromagnetic"}, "notes_on_the_results": {"notes": ["The rest of the states lies in shells that aren't named, such as most elements' outer s, or in no orbital, as between the atoms. At the conduction-band bottom it is so large that the named shells are a poor description. Most metals' empty p shells aren't projected on, so their neighbours' counts and shares take in part of that weight.", "The remaining notes are on the crystal's structure and ground state.", "At its size, the gap in r²SCAN is typically 20 to 40% too narrow, by our tests, and can be under half the real one."]}, "run_times": {"this_property": ["Our DFT code, r²SCAN single point with density of states (28 atoms, 135 k-points, 640-point k-mesh for the density of states, spin-polarised): 4.1 min on 16 vCPUs (Intel Xeon)."]}}